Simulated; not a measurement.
{"formula": "CsLi(NH2)2", "space_group": "P6_222", "property": "phonon spectrum", "method": {"name": "harmonic phonons by finite displacements in r²SCAN", "program": "Our DFT code for the forces and phonopy 4.13 for the interpolation, with our own scripts for the force constants and sums", "known_error": "In our tests of r²SCAN, 11 of 136 crystals with a measured structure had an imaginary mode, and in 7 crystals whose lowest mode was at 20i to 73i cm⁻¹, VASP's lay within 9 cm⁻¹ of it."}, "notes": ["The force constants are from frozen waves at 4 distinct wavevectors, on a superlattice that is at least 12 Å across.", "The LO–TO splitting is from Born charges and ε∞ found by perturbation theory in our DFT code with r²SCAN.", "The zone's boundary is listed only where a wave doubles the cell.", "The dispersion's lines are in the reciprocal axes of the conventional cell, and run from Γ up to the wave that doubles the primitive cell. A point with * is interpolated, which is least sure for the lowest branches, and can make a real mode imaginary. At ζ = 0 the longitudinal modes have their shift for that direction.", "A negative frequency is an imaginary one.", "The remaining notes are on the crystal's structure and ground state.", "The gap in r²SCAN is typically 20 to 30% too narrow, by our tests."], "caution": "Some of these results are doubtful; see the notes after them.", "values": {"has_imaginary_modes": null, "highest_frequency_cm-1": 3497, "optical_frequencies_at_gamma_cm-1": [41, 45, 45, 45, 67, 67, 80, 80, 98, 106, 147, 147, 147, 183, 186, 186, 196, 196, 224, 224, 226, 252, 252, 268, 289, 295, 309, 309, 315, 315, 326, 336, 336, 344, 366, 377, 377, 399, 435, 435, 435, 435, 442, 494, 494, 515, 544, 551, 551, 552, 552, 1513, 1513, 1522, 1546, 1546, 1549, 3402, 3405, 3405, 3410, 3410, 3414, 3483, 3483, 3487, 3490, 3495, 3495], "frequencies_at_zone_boundary_cm-1": {"A": [-9, 32, 32, 33, 46, 46, 52, 59, 59, 64, 98, 105, 105, 159, 170, 170, 179, 179, 189, 189, 198, 212, 230, 230, 268, 268, 282, 282, 290, 293, 293, 299, 321, 321, 348, 356, 373, 373, 379, 404, 404, 410, 418, 418, 471, 490, 510, 510, 536, 536, 536, 552, 562, 562, 1504, 1528, 1528, 1536, 1536, 1558, 3403, 3403, 3406, 3409, 3413, 3413, 3480, 3488, 3488, 3491, 3491, 3497], "M": [29, 37, 43, 43, 48, 50, 53, 63, 66, 74, 91, 122, 134, 143, 147, 161, 166, 172, 175, 184, 203, 203, 229, 232, 236, 271, 283, 292, 295, 306, 306, 311, 320, 329, 345, 352, 372, 386, 392, 392, 407, 428, 439, 443, 447, 466, 468, 469, 496, 497, 525, 541, 562, 598, 1505, 1523, 1536, 1536, 1539, 1560, 3406, 3407, 3407, 3408, 3409, 3411, 3482, 3487, 3488, 3489, 3491, 3495], "L": [35, 35, 42, 44, 47, 50, 56, 65, 70, 102, 105, 116, 130, 132, 134, 144, 159, 176, 182, 192, 204, 205, 231, 244, 258, 264, 281, 283, 292, 304, 312, 315, 316, 335, 342, 355, 364, 394, 396, 399, 404, 406, 422, 442, 444, 453, 474, 478, 511, 515, 528, 536, 569, 582, 1509, 1522, 1522, 1544, 1552, 1552, 3406, 3406, 3407, 3409, 3409, 3410, 3484, 3485, 3487, 3491, 3492, 3494]}, "dispersion_cm-1": {"(ζ, 0, 0)": {"ζ = 0": [0, 0, 0, 41, 45, 45, 45, 67, 67, 80, 98, 106, 131, 147, 147, 151, 183, 186, 191, 196, 196, 224, 226, 226, 252, 252, 268, 289, 295, 309, 315, 315, 319, 326, 336, 336, 344, 366, 377, 387, 399, 435, 435, 435, 442, 444, 494, 494, 515, 544, 551, 551, 552, 590, 1513, 1513, 1522, 1546, 1549, 1549, 3402, 3405, 3407, 3410, 3410, 3414, 3483, 3484, 3487, 3490, 3495, 3495], "ζ = 1/4*": [18, 25, 38, 42, 46, 46, 53, 63, 65, 83, 91, 119, 129, 131, 159, 165, 167, 178, 183, 190, 195, 206, 227, 242, 243, 258, 280, 286, 291, 306, 314, 315, 319, 335, 337, 340, 359, 366, 396, 396, 411, 422, 430, 436, 441, 451, 469, 498, 522, 526, 534, 538, 554, 596, 1508, 1517, 1530, 1541, 1544, 1557, 3404, 3406, 3407, 3409, 3409, 3413, 3482, 3485, 3488, 3490, 3494, 3495], "ζ = 1/2": [29, 37, 43, 43, 48, 50, 53, 63, 66, 74, 91, 122, 134, 143, 147, 161, 166, 172, 175, 184, 203, 203, 229, 232, 236, 271, 283, 292, 295, 306, 306, 311, 320, 329, 345, 352, 372, 386, 392, 392, 407, 428, 439, 443, 447, 466, 468, 469, 496, 497, 525, 541, 562, 598, 1505, 1523, 1536, 1536, 1539, 1560, 3406, 3407, 3407, 3408, 3409, 3411, 3482, 3487, 3488, 3489, 3491, 3495]}, "(ζ, ζ, 0)": {"ζ = 0": [0, 0, 0, 41, 45, 45, 45, 67, 67, 80, 98, 106, 131, 147, 147, 151, 183, 186, 191, 196, 196, 224, 226, 226, 252, 252, 268, 289, 295, 309, 315, 315, 319, 326, 336, 336, 344, 366, 377, 387, 399, 435, 435, 435, 442, 444, 494, 494, 515, 544, 551, 551, 552, 590, 1513, 1513, 1522, 1546, 1549, 1549, 3402, 3405, 3407, 3410, 3410, 3414, 3483, 3484, 3487, 3490, 3495, 3495], "ζ = 1/3*": [28, 45, 45, 46, 46, 46, 58, 58, 65, 69, 117, 117, 119, 142, 147, 158, 158, 177, 177, 194, 202, 202, 215, 215, 260, 260, 292, 292, 297, 306, 306, 320, 321, 338, 338, 359, 373, 373, 386, 389, 400, 444, 444, 453, 453, 468, 470, 470, 476, 494, 494, 565, 576, 576, 1504, 1532, 1532, 1536, 1536, 1560, 3406, 3407, 3407, 3409, 3409, 3411, 3482, 3489, 3489, 3490, 3490, 3495], "ζ = 1/2": [29, 37, 43, 43, 48, 50, 53, 63, 66, 74, 91, 122, 134, 143, 147, 161, 166, 172, 175, 184, 203, 203, 229, 232, 236, 271, 283, 292, 295, 306, 306, 311, 320, 329, 345, 352, 372, 386, 392, 392, 407, 428, 439, 443, 447, 466, 468, 469, 496, 497, 525, 541, 562, 598, 1505, 1523, 1536, 1536, 1539, 1560, 3406, 3407, 3407, 3408, 3409, 3411, 3482, 3487, 3488, 3489, 3491, 3495]}, "(0, 0, ζ)": {"ζ = 0": [0, 0, 0, 41, 45, 45, 45, 67, 67, 80, 80, 106, 124, 147, 147, 150, 183, 186, 186, 196, 196, 224, 224, 252, 252, 268, 280, 289, 295, 309, 309, 315, 315, 326, 336, 336, 344, 377, 377, 398, 399, 435, 435, 435, 435, 494, 494, 515, 543, 544, 551, 551, 552, 552, 1513, 1513, 1522, 1546, 1546, 1549, 3402, 3405, 3405, 3410, 3410, 3414, 3483, 3483, 3489, 3490, 3495, 3495], "ζ = 1/4*": [14, 17, 38, 38, 41, 43, 47, 61, 65, 66, 95, 107, 113, 139, 156, 167, 184, 185, 187, 198, 199, 215, 218, 244, 264, 275, 276, 283, 288, 292, 308, 310, 320, 324, 330, 357, 362, 368, 379, 400, 404, 415, 423, 432, 458, 491, 499, 521, 526, 543, 549, 551, 557, 558, 1506, 1523, 1524, 1536, 1545, 1555, 3403, 3404, 3405, 3409, 3412, 3414, 3481, 3486, 3489, 3489, 3493, 3496], "ζ = 1/2": [-9, 32, 32, 33, 46, 46, 52, 59, 59, 64, 98, 105, 105, 159, 170, 170, 179, 179, 189, 189, 198, 212, 230, 230, 268, 268, 282, 282, 290, 293, 293, 299, 321, 321, 348, 356, 373, 373, 379, 404, 404, 410, 418, 418, 471, 490, 510, 510, 536, 536, 536, 552, 562, 562, 1504, 1528, 1528, 1536, 1536, 1558, 3403, 3403, 3406, 3409, 3413, 3413, 3480, 3488, 3488, 3491, 3491, 3497]}}, "density_of_states": {"bin_width_cm-1": 200, "percent_of_modes": [29, 27, 20, 0, 0, 0, 0, 8, 0, 0, 0, 0, 0, 0, 0, 0, 0, 17], "percent_imaginary": "<0.1"}, "mean_frequency_cm-1": null, "zero_point_energy_meV_per_atom": null, "vibrational_entropy_J_per_K_mol_atoms": null, "isochoric_heat_capacity_J_per_K_mol_atoms": null}, "structure": {"cell": {"a": 6.319, "c": 8.3}, "sites": [["Cs", "3c", 0.5, 0, 0], ["Li", "3b", 0, 0, 0.5], ["N", "6i", 0.1439, 0.2878, 0], ["H", "12k", 0.0957, 0.4039, 0.052]], "relaxed_in": "r²SCAN", "starting_structure": "a calculated one from the Materials Project"}, "ground_state": {"method": "r²SCAN", "program": "our DFT code", "energy_above_hull_meV_per_atom": 0, "magnetic_order": "none"}, "notes_on_the_results": {"notes": ["It isn't settled whether any mode is imaginary. The lowest calculated mode is 9i cm⁻¹ at A. That mode's stiffness is within the calculation's noise of zero. It has 57% of its kinetic energy on N, 20% on Cs and 15% on H, and moves the atoms mostly perpendicular to c. H moves furthest.", "The optical frequencies at Γ are without the shift of the longitudinal modes, which takes none above the highest.", "The sums over the modes don't count as values, since they need every mode to be real, which is in doubt. With every imaginary mode taken as a real one of the same size, the sums over the zone give a mean frequency of 909 cm⁻¹, a zero-point energy of 169.0 meV per atom, and at 298 K an entropy of 20.1 and a heat capacity of 15.8 J/(K·mol of atoms). The lowest gap in the spectrum runs from 598 to 1504 cm⁻¹."]}, "run_times": {"this_property": ["Our DFT code, r²SCAN single point (24 atoms, 144 k-points): 31 s on 4 vCPUs (AMD EPYC).", "Our DFT code, r²SCAN single point, 59 runs: from 11 s (24 atoms, 144 k-points) to 31 s (48 atoms, 72 k-points) on 16 vCPUs (AMD EPYC), summing to 21 min.", "Our DFT code, r²SCAN DFPT permittivity and Born charges with their ground state (24 atoms, 100 k-points, further k-points of its own for the field's response): 17 s on 16 vCPUs (AMD EPYC).", "phonopy, phonon spectrum and thermal properties from given force constants (24 atoms): 5 s on 4 vCPUs (AMD EPYC).", "phonopy, phonon density of states from given force constants (24 atoms): 3 s on 4 vCPUs (AMD EPYC).", "phonopy, phonon dispersion from given force constants (24 atoms): 2 s on 4 vCPUs (AMD EPYC).", "Together these used 5.8 vCPU-hours."]}}